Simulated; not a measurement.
{"formula": "CuGe3P4", "space_group": "Pmn2_1", "property": "electric field gradients and quadrupole couplings", "method": {"name": "r²SCAN", "program": "dft", "known_error": "In our tests on 74 crystals, 83 quadrupole couplings of various elements lay typically 10% from the measured ones, and within 25% four times in five, though small ones can be far off."}, "notes": ["The gradients are for atoms at rest. Vzz is the tensor's principal value of largest size. A coupling is the size of eQVzz/h, for the isotope's tabulated quadrupole moment Q (Stone, IAEA, INDC(NDS)-0833, 2021). A site's number counts its element's sites in the structure's order."], "structure": {"cell": {"a": 8.08, "b": 6.311, "c": 6.117}, "sites": [["Cu", "2a", 0, 0.1714, 0], ["Ge", "2a", 0, 0.8217, 0.497], ["Ge", "4b", 0.2478, 0.326, 0.4948], ["P", "2a", 0, 0.1729, 0.3682], ["P", "2a", 0, 0.8298, 0.8826], ["P", "4b", 0.2416, 0.3194, 0.8808]], "relaxed_in": "r²SCAN", "starting_structure": "a calculated one from the Alexandria database"}, "values": {"sites": {"Cu": {"Vzz_1e21_V_per_m2": -1.75, "asymmetry": 0.2, "Vzz_axis": "at 27° to its shortest bond (to P)", "isotope": "63Cu", "quadrupole_coupling_size_MHz": 9.33, "highest_NQR_line_MHz": 4.69}, "Ge1": {"Vzz_1e21_V_per_m2": -1.08, "asymmetry": 0.58, "isotope": "73Ge", "quadrupole_coupling_size_MHz": 5.09, "highest_NQR_line_MHz": 0.825}, "Ge2": {"Vzz_1e21_V_per_m2": -2.57, "asymmetry": 0.3, "isotope": "73Ge", "quadrupole_coupling_size_MHz": 12.2, "highest_NQR_line_MHz": 2.02}, "P1": {"Vzz_1e21_V_per_m2": -7.88, "asymmetry": 0.42}, "P2": {"Vzz_1e21_V_per_m2": -8.59, "asymmetry": 0.36}, "P3": {"Vzz_1e21_V_per_m2": -5.75, "asymmetry": 0.16}}}, "ground_state": {"method": "r²SCAN", "program": "dft", "energy_above_hull_meV_per_atom": 62, "magnetic_order": "none"}, "notes_on_the_results": {"notes": ["By Löwdin's projections, Cu's d orbitals hold 9.72 electrons, and dxy + dx²−y² − (dxz + dyz)/2 − dz² is −0.01, with z along the axis of Vzz. These counts move charge from anions to cations, so they compare only between sites with like neighbours, and to about 0.03 electron. A positive imbalance makes Vzz more positive, but uneven p orbitals, which aren't counted, often outweigh it.", "At Ge1, Ge2, P1, P2 and P3, a coarser mesh of k-points may change the gradient by up to a quarter, or by 0.04 × 10²¹ V/m² where it is small."]}, "run_times": {"this_property": ["r²SCAN single point with electric field gradients, 2 runs (16 atoms): 22 s (300 k-points) and 33 s (560 k-points) on 16 vCPUs (AMD EPYC).", "r²SCAN single point (16 atoms, 300 k-points): 24 s on 16 vCPUs (AMD EPYC).", "Together these used 21 vCPU-minutes."]}}